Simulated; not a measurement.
{"formula": "La3Mg3Pd2Au", "space_group": "P-62m", "property": "electric field gradients and quadrupole couplings", "method": {"name": "r²SCAN", "program": "our DFT code", "known_error": "These runs use's own PAW data, which differ from the ground state's."}, "notes": ["The gradients are for atoms at rest. Vzz is the tensor's principal value of largest size. A coupling is the size of eQVzz/h, for the isotope's tabulated quadrupole moment Q (Stone, IAEA, INDC(NDS)-0833, 2021).", "Spin–orbit coupling is left out, which can move the gradients at and beside Au. In our tests it moved some heavy elements' by next to nothing, and Bi's in Bi₂Se₃ by over half."], "caution": "Some of these results are doubtful; see the notes after them.", "values": {"sites": {"La": {"Vzz_1e21_V_per_m2": 3.76, "asymmetry": 0.73, "isotope": "139La", "quadrupole_coupling_size_MHz": 18.7, "highest_NQR_line_MHz": 3.78}, "Mg": {"Vzz_1e21_V_per_m2": 0.62, "asymmetry": 0.52, "isotope": "25Mg", "quadrupole_coupling_size_MHz": 2.96, "highest_NQR_line_MHz": 0.849}, "Pd": {"Vzz_1e21_V_per_m2": 11.0, "asymmetry": 0.0, "isotope": "105Pd", "quadrupole_coupling_size_MHz": 175, "highest_NQR_line_MHz": 52.5}, "Au": {"Vzz_1e21_V_per_m2": 3.91, "asymmetry": 0.0, "Vzz_axis": "along c", "isotope": "197Au", "quadrupole_coupling_size_MHz": 51.7, "highest_NQR_line_MHz": 25.8}}}, "structure": {"cell": {"a": 7.774, "c": 4.197}, "sites": [["La", "3f", 0.4191, 0, 0], ["Mg", "3g", 0.7632, 0, 0.5], ["Pd", "2d", "1/3", "2/3", 0.5], ["Au", "1a", 0, 0, 0]], "relaxed_in": "r²SCAN", "starting_structure": "a calculated one from the Open Quantum Materials Database"}, "ground_state": {"method": "r²SCAN", "program": "our DFT code", "energy_above_hull_meV_per_atom": 0, "magnetic_order": "none"}, "notes_on_the_results": {"notes": ["By Löwdin's projections in our DFT code, Au's d orbitals hold 9.72 electrons, and dxy + dx²−y² − (dxz + dyz)/2 − dz² is −0.04, with z along the axis of Vzz. These counts move charge from anions to cations, so they compare only between sites with like neighbours, and to about 0.03 electron. A positive imbalance makes Vzz more positive, but uneven p orbitals, which aren't counted, often outweigh it.", "The gradient at Pd is what is left of large parts that cancel. In our repeats of gradients over 0.3 × 10²¹ V/m² that passed our other checks, our DFT code's and VASP's sizes differed by over a quarter at 3 of 36 sites of Pd.", "The gradient at Au is less sure than the known error says. Those of linear gold(I) were 11 to 38% too small, and those of square-planar gold(III) up to 1.9 mm/s off, most of all where the measured one is near zero.", "At La, Mg and Pd, a coarser mesh of k-points may change the gradient by up to a quarter, or by 0.04 × 10²¹ V/m² where it is small."]}, "run_times": {"this_property": ["Our DFT code, r²SCAN single point with electric field gradients (9 atoms, 2,420 k-points): 3.4 min on 4 vCPUs (Intel Xeon).", "Our DFT code, r²SCAN single point with electric field gradients on a coarser k-mesh as a check (9 atoms, 960 k-points): 36 s on 4 vCPUs (Intel Xeon).", "Our DFT code, r²SCAN single point (9 atoms, 588 k-points): 44 s on 4 vCPUs (AMD EPYC).", "Together these used 19 vCPU-minutes."]}}